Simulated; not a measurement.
{"formula": "In4AsS3", "space_group": "I4/mmm", "property": "Bader charges", "method": {"name": "r²SCAN, with Bader's analysis of the density", "program": "our DFT code", "known_error": "In our tests on over 100 crystals, our DFT code's and VASP's mean charges of an element differed by 0.01 e in the median, and by about 0.3 e at most, in perchlorates, where our DFT code's match a calculation with all the electrons."}, "notes": ["A Bader charge is not an oxidation state: in a salt it's usually smaller, and in an alloy it also counts how the atoms share the space.", "Our own script averages the atoms' charges, and gives any maximum of the density on a bond between two like atoms of a non-metal or metalloid to those atoms.", "Electrons between the atoms, as in an electride, count as an atom's unless the density has a maximum there."], "structure": {"cell": {"a": 5.639, "c": 11.236}, "sites": [["In", "4c", 0, 0.5, 0], ["In", "4e", 0, 0, 0.2498], ["As", "2a", 0, 0, 0], ["S", "2b", 0, 0, 0.5], ["S", "4d", 0, 0.5, 0.25]], "relaxed_in": "r²SCAN", "starting_structure": "a calculated one from the Alexandria database"}, "values": {"mean_charges_e": {"In": 0.99, "As": -0.83, "S": -1.05}, "mean_basin_volumes_Å3": {"In": 19.1, "As": 26.4, "S": 25.2}}, "ground_state": {"method": "r²SCAN", "program": "our DFT code", "energy_above_hull_meV_per_atom": 122, "magnetic_order": "none"}, "run_times": {"this_property": ["Our DFT code, r²SCAN single point with Bader charges (8 atoms, 600 k-points): 15 s on 4 vCPUs (AMD EPYC)."]}}